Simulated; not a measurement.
{"formula": "PdSbSe3", "space_group": "P2_1/m", "property": "orbital make-up of the electronic states", "method": {"name": "r²SCAN+rVV10, with Löwdin's projections of the states", "program": "our DFT code", "known_error": "In our tests on 61 crystals, our DFT code and VASP agreed within 0.05 eV on a centre and 1 point on a share nine times in ten, but another choice of orbitals often changes a share by 10 to 60% of itself, and typically moves a centre by 0.1 eV, or by 0.3 for an early metal's d and 0.7 for a metal's p."}, "notes": ["Our DFT code projects the states on free atoms' orbitals, made orthogonal by Löwdin's method, and our own script averages over energy, so counts and shares are approximate.", "A shell's centre is the mean energy of the middle 80% of its filled states, over all its element's atoms, and its marks are the means around their 10% and 90% points. Its count includes its share of the bonds, so a formally empty shell has one too.", "Energies are from the Fermi level, and states are counted down to −12 eV, or −17 for Sb 5s, Sb 5p and Se 4p. A shell may have gaps between its marks, so its centre is a mean and needn't be a level. Weight in a distant band can pull a mark far out, and the centre too.", "Densities of states are of both spins, and are converged to about 5%, except beside narrow peaks and in dips. Those at the Fermi level are averaged over about 0.1 eV, so beside a steep edge they take in its tail.", "The rest of the states lies in shells that aren't named, such as most elements' outer s, or in no orbital, as between the atoms. Most metals' empty p shells aren't projected on, so their neighbours' counts and shares take in part of that weight.", "These states are calculated without spin–orbit coupling, which would split Sb 5p and Se 4p."], "structure": {"cell": {"a": 6.611, "b": 3.839, "c": 9.12, "beta": 90.69}, "sites": [["Pd", "2e", 0.0805, 0.25, 0.3173], ["Sb", "2e", 0.4133, 0.25, 0.6927], ["Se", "2e", 0.0754, 0.25, 0.837], ["Se", "2e", 0.3917, 0.25, 0.1526], ["Se", "2e", 0.7941, 0.25, 0.5074]], "relaxed_in": "r²SCAN+rVV10", "starting_structure": "a calculated one from the Alexandria database"}, "values": {"filled_shells": {"Pd 4d": {"electrons_per_atom": 8.9, "centre_eV": -3.47, "lower_mark_eV": -5.2, "upper_mark_eV": -1.7}, "Sb 5s": {"electrons_per_atom": 1.8, "centre_eV": -9.34, "lower_mark_eV": -14.2, "upper_mark_eV": -2.8}, "Sb 5p": {"electrons_per_atom": 2.6, "centre_eV": null, "lower_mark_eV": null, "upper_mark_eV": -1.5}, "Se 4p": {"electrons_per_atom": 4.3, "centre_eV": -3.6, "lower_mark_eV": -6.4, "upper_mark_eV": -1.1}}, "states_at_the_fermi_level_per_eV_per_atom": 0.7, "mean_states_per_eV_per_atom_in_ranges_from_the_fermi_level": {"−1.5 to 0 eV": 0.39, "−0.3 to 0 eV": 0.62, "0 to 0.3 eV": 0.59, "0 to 1.5 eV": 0.4}, "shares_at_the_fermi_level_percent": {"Se 4p": 57, "Pd 4d": 27, "Sb 5p": 8, "Sb 5s": 3, "the rest": 6}, "states_at_the_fermi_level_per_eV_per_atom_of_its_element": {"Pd 4d": 0.94, "Sb 5s": 0.092, "Sb 5p": 0.27, "Se 4p": 0.66}}, "ground_state": {"method": "r²SCAN+rVV10", "program": "our DFT code", "energy_above_hull_meV_per_atom": 71, "magnetic_order": "none"}, "notes_on_the_results": {"notes": ["Part of Sb 5p lies far down, among the s bands, which pull its lower mark down to −12.4 eV, and can pull its centre too, which comes out at −4.90 eV, so neither is given as a value.", "Within 1.5 eV of the Fermi level the density of states, per eV and atom and averaged over about 0.1 eV, is highest (0.72) at −0.05 eV. It stays above half of that from −0.33 to +0.93 eV. Within 1.5 eV of the Fermi level it is lowest (0.004) at +1.30 eV."]}, "run_times": {"this_property": ["Our DFT code, r²SCAN+rVV10 single point with density of states (10 atoms, 216 k-points, 1,360-point k-mesh for the density of states): 33 s on 16 vCPUs (AMD EPYC)."]}}